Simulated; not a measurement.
{"formula": "C21H14N2OS", "space_group": "P-1", "property": "relaxed structure and formation energy", "method": {"name": "r²SCAN+rVV10", "program": "dft", "known_error": "On molecular and organic crystals with hydrogen in our tests, none with a Hubbard U, it put 14 formation energies 0.1 eV per atom below their measured enthalpies, and made volumes 5% too small, on average. Its competing phases and elements may have used any of our builds. Put on one zero, their energies agreed within 0.13 meV per atom in nine of ten, but about one magnetic run in fifty ended in another state."}, "notes": ["The hull is built from a list of measured and predicted phases of these elements, in the same method. Most of those were relaxed by a learned potential and then loosely by DFT, which in a few left the potential's cell as it was.", "The formation energy leaves out zero-point energy, which matters with so much hydrogen.", "The cohesive energy is relative to free atoms, and not to free molecules.", "An organic compound can lie far above the hull and still keep, since its bonds change only over high barriers.", "The groups are judged by their atoms' distances, and leave out bonds to metals.", "A label such as C1 counts that element's sites, in the structure's order.", "The formation energy is relative to graphite, H₂ molecules, O₂ molecules, N₂ molecules and orthorhombic S₈.", "Our list of phases has no other structure of this formula, so none was compared.", "In a crystal of molecules, the gap in r²SCAN+rVV10 was typically 35 to 45% narrower than by G₀W₀ in our tests."], "values": {"formation_energy_eV_per_atom": -0.001, "energy_above_hull_meV_per_atom": 220, "cohesive_energy_eV_per_atom": 5.39, "band_gap_eV": 2.86, "gap_is_direct": false, "least_direct_gap_eV": 2.89, "density_g_per_cm3": 1.45, "volume_Å3_per_atom": 10.03, "magnetic_order": "none", "covalent_groups_of_non_metals_per_formula_unit": {"C21H14N2OS": 1}, "dimensions_of_bonding": 0, "is_polar": false, "nearest_neighbours_Å": {"C–H": 1.08, "C–O": 1.22, "C–N": 1.32, "C–C": 1.37, "C–S": 1.7}, "neighbours": {"C1, C11 and C15": "3 C at 1.37 to 1.51 Å", "C2, C3, C4, C5, C6, C8, C10, C16, C18, C19 and C20": "1 H at 1.08 to 1.09 Å and 2 C at 1.37 to 1.41 Å (C–C–C 110 to 121°)", "C7": "1 H at 1.09 Å, 1 N at 1.47 Å and 2 C at 1.50 and 1.51 Å", "C9 and C17": "2 C at 1.38 to 1.43 Å and 1 N at 1.36 to 1.41 Å", "C12": "1 H at 1.08 Å, 1 C at 1.38 Å and 1 S at 1.72 Å (C–C–S 113°)", "C13": "2 C at 1.37 and 1.46 Å (111° apart) and 1 S at 1.70 Å", "C14": "1 O at 1.22 Å, 1 N at 1.39 Å and 1 C at 1.46 Å", "C21": "1 H at 1.09 Å, 1 N at 1.32 Å and 1 C at 1.41 Å (N–C–C 124°)", "H1, H2, H3, H4, H5, H6, H7, H8, H9, H10, H11, H12, H13 and H14": "1 C at 1.08 to 1.09 Å", "O": "1 C at 1.22 Å", "N1": "3 C (1 at 1.39, 1 at 1.41 and 1 at 1.47 Å)", "N2": "2 C at 1.32 and 1.36 Å (118° apart)", "S": "2 C at 1.70 and 1.72 Å (91° apart)"}, "lowest_mixture_of_other_formulas": [{"formula": "C", "share_of_atoms": 0.513}, {"formula": "(NH4)2S", "space_group": "Fm-3m", "share_of_atoms": 0.282, "formation_energy_eV_per_atom": -0.377, "structure_is_from": "OQMD"}, {"formula": "CH4", "space_group": "I-43m", "share_of_atoms": 0.128, "formation_energy_eV_per_atom": -0.258, "structure_is_from": "the Materials Project"}, {"formula": "H2O", "space_group": "R-3", "share_of_atoms": 0.077, "formation_energy_eV_per_atom": -1.067, "structure_is_from": "the Materials Project"}], "energy_above_that_mixture_meV_per_atom": 220}, "structure": {"cell": {"a": 8.131, "b": 8.536, "c": 11.793, "alpha": 101.41, "beta": 101.18, "gamma": 93.73}, "sites": [["C", "2i", -0.0016, 0.1761, 0.2591], ["C", "2i", 0.0372, 0.0718, 0.1638], ["C", "2i", 0.0748, 0.3403, 0.8647], ["C", "2i", 0.1001, 0.4283, 0.7796], ["C", "2i", 0.1267, 0.28, 0.3398], ["C", "2i", 0.1613, 0.3897, 0.98], ["C", "2i", 0.1823, 0.8176, 0.7277], ["C", "2i", 0.2033, 0.0698, 0.1498], ["C", "2i", 0.2089, 0.5673, 0.8104], ["C", "2i", 0.2117, 0.9766, 0.5541], ["C", "2i", 0.2177, 0.8485, 0.6134], ["C", "2i", 0.2668, 0.9348, 0.45], ["C", "2i", 0.2761, 0.7155, 0.5546], ["C", "2i", 0.2862, 0.5884, 0.6219], ["C", "2i", 0.276, 0.5305, 0.0142], ["C", "2i", 0.2918, 0.2807, 0.3247], ["C", "2i", 0.2991, 0.6233, 0.9292], ["C", "2i", 0.3306, 0.1754, 0.2295], ["C", "2i", 0.3728, 0.5846, 0.1303], ["C", "2i", 0.4823, 0.7222, 0.1569], ["C", "2i", 0.4933, 0.8061, 0.0667], ["H", "2i", -0.0162, 0.2345, 0.8381], ["H", "2i", 0.0319, 0.3881, 0.6886], ["H", "2i", 0.0631, 1.0079, 0.8997], ["H", "2i", 0.0982, 0.3607, 0.4151], ["H", "2i", 0.1423, 0.323, 0.0466], ["H", "2i", 0.1707, 0.0931, 0.5836], ["H", "2i", 0.2332, 0.9871, 0.076], ["H", "2i", 0.2645, 0.8993, 0.8038], ["H", "2i", 0.2777, 1.0079, 0.3863], ["H", "2i", 0.3891, 0.3628, 0.3887], ["H", "2i", 0.3606, 0.5156, 0.1968], ["H", "2i", 0.4584, 0.1772, 0.2154], ["H", "2i", 0.4227, 0.0832, 0.9145], ["H", "2i", 0.4395, 0.2354, 0.7552], ["O", "2i", 0.3333, 0.4548, 0.5991], ["N", "2i", 0.2322, 0.654, 0.7239], ["N", "2i", 0.406, 0.7608, 0.9571], ["S", "2i", 0.3271, 0.7439, 0.4261]], "relaxed_in": "r²SCAN+rVV10", "before_relaxation": {"source": "a measured one from the Crystallography Open Database", "space_group": "P-1", "cell": {"a": 8.417, "b": 8.741, "c": 11.876, "alpha": 101.49, "beta": 100.83, "gamma": 94.57}, "sites": [["C", "2i", 0.002, 0.1799, 0.2556], ["C", "2i", 0.0408, 0.0753, 0.1647], ["C", "2i", 0.0808, 0.3477, 0.8753], ["C", "2i", 0.098, 0.4331, 0.7897], ["C", "2i", 0.1263, 0.2786, 0.3359], ["C", "2i", 0.17, 0.396, 0.9859], ["C", "2i", 0.1734, 0.8126, 0.7341], ["C", "2i", 0.2005, 0.0691, 0.1545], ["C", "2i", 0.2029, 0.5681, 0.8161], ["C", "2i", 0.2057, 0.9693, 0.5617], ["C", "2i", 0.2123, 0.8448, 0.6212], ["C", "2i", 0.263, 0.9268, 0.4606], ["C", "2i", 0.2701, 0.7179, 0.5632], ["C", "2i", 0.2786, 0.5926, 0.629], ["C", "2i", 0.2807, 0.5345, 0.018], ["C", "2i", 0.2868, 0.2745, 0.325], ["C", "2i", 0.2967, 0.6233, 0.9323], ["C", "2i", 0.3237, 0.1684, 0.2331], ["C", "2i", 0.3792, 0.5891, 0.1305], ["C", "2i", 0.4829, 0.7213, 0.1539], ["C", "2i", 0.4906, 0.8033, 0.0644], ["H", "2i", 0.0072, 0.2566, 0.8559], ["H", "2i", 0.0369, 0.3972, 0.7137], ["H", "2i", 0.0416, 0.9918, 0.8904], ["H", "2i", 0.1018, 0.3488, 0.3983], ["H", "2i", 0.158, 0.337, 0.0416], ["H", "2i", 0.1685, 0.0649, 0.5869], ["H", "2i", 0.2249, 0.9965, 0.0934], ["H", "2i", 0.2448, 0.8856, 0.8013], ["H", "2i", 0.2687, 0.9934, 0.409], ["H", "2i", 0.3694, 0.3426, 0.3791], ["H", "2i", 0.3725, 0.5334, 0.1889], ["H", "2i", 0.4311, 0.1648, 0.2249], ["H", "2i", 0.4369, 0.1051, 0.9179], ["H", "2i", 0.4513, 0.2418, 0.7717], ["O", "2i", 0.3271, 0.4642, 0.6067], ["N", "2i", 0.2208, 0.6525, 0.728], ["N", "2i", 0.4014, 0.7586, 0.9564], ["S", "2i", 0.3224, 0.7457, 0.4365]]}}, "measured": ["Measured at 296 K: a = 8.417 Å, b = 8.741 Å, c = 11.876 Å, α = 101.49°, β = 100.83° and γ = 94.57° (Parella and Babu, The Journal of organic chemistry, 2017; COD 4032598). The relaxed volume is 6.2% smaller. In the measured cell, the relaxed fractional coordinates put every atom but H within 0.17 Å of its measured place, and every H within 0.34 Å. A measured place of H is often rough, above all where it was found with X-rays, which hardly see H and put it too near the atom that it is bonded to."], "notes_on_the_results": {"notes": ["DFT reaches this structure both by itself and after a learned potential has taken the relaxation's first steps. No distortion of lower symmetry was looked for, except any that an order of spins or orbitals brings, so the crystal may be unstable against one.", "Its volume ends 6% smaller than in the measured structure from which it began. The calculation leaves out thermal and zero-point expansion.", "The strongest bonds, judged by their lengths, form separate C₂₁H₁₄ON₂S groups, and the shortest contact between those is H–H at 2.02 Å. Between atoms other than H it is C–O at 3.21 Å.", "No moments survive from a start with parallel spins.", "The band gap is indirect, from Γ to the zone-boundary point k = (0, 0.5, −0.5). The least direct gap lies at Γ. Here k is in the reciprocal axes of the conventional cell."]}, "run_times": {"relaxation_and_ground_state": ["The learned potential PET-MAD, first guess at the structure, which DFT may not use (78 atoms): 35 s on 4 vCPUs (Intel Xeon).", "r²SCAN+rVV10 single point, 2 runs (78 atoms, 12 k-points, spin-polarised): 26 to 27 s each on 16 vCPUs (Intel Xeon).", "r²SCAN+rVV10 relaxation, 4 runs (78 atoms): from 56 s (12 k-points, 14 steps) to 1.9 min (12 k-points, 17 steps) on 16 vCPUs (Intel Xeon), summing to 5.2 min.", "r²SCAN+rVV10 single point with band energies, 2 runs (78 atoms, 18 k-points): 48 s (bands at 32 k-points) and 1.9 min (bands at 94 k-points) on 16 vCPUs (Intel Xeon).", "Together these used 2.4 vCPU-hours."]}}